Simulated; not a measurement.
{"formula": "Sr4GeS5", "space_group": "I4", "property": "orbital make-up of the electronic states", "method": {"name": "r²SCAN+rVV10, with Löwdin's projections of the states", "program": "our DFT code", "known_error": "In our tests on 61 crystals, our DFT code and VASP agreed within 0.05 eV on a centre and 1 point on a share nine times in ten, but another choice of orbitals often changes a share by 10 to 60% of itself, and typically moves a centre by 0.1 eV, or by 0.3 for an early metal's d and 0.7 for a metal's p."}, "notes": ["Our DFT code projects the states on free atoms' orbitals, made orthogonal by Löwdin's method, and our own script averages over energy, so counts and shares are approximate.", "A shell's centre is the mean energy of the middle 80% of its filled states, over all its element's atoms, and its marks are the means around their 10% and 90% points. Its count includes its share of the bonds, so a formally empty shell has one too.", "Energies are from the valence-band top, and states are counted down to −17 eV. A shell may have gaps between its marks, so its centre is a mean and needn't be a level. Weight in a distant band can pull a mark far out, and the centre too.", "The shares of the highest filled and the lowest empty state are means over any states that are degenerate with them. Those within 0.3 eV can differ, since a flatter band nearby can outweigh that state.", "The rest of the states lies in shells that aren't named, such as most elements' outer s, or in no orbital, as between the atoms. Most metals' empty p shells aren't projected on, so their neighbours' counts and shares take in part of that weight.", "The empty d shell of Sr is projected on for the shares, and not for the counts.", "The d shell of Sr is wide enough to take in part of the neighbours' states, so its weight in the filled states can be too high.", "The remaining notes are on the crystal's structure and ground state.", "The gap in r²SCAN+rVV10 is typically 20 to 30% too narrow, by our tests."], "structure": {"cell": {"a": 9.37, "c": 5.976}, "sites": [["Sr", "8c", 0.1006, 0.2996, 0], ["Ge", "2a", 0, 0, 0.4682], ["S", "2a", 0, 0, 0.0734], ["S", "8c", 0.0974, 0.2937, 0.4987]], "relaxed_in": "r²SCAN+rVV10", "starting_structure": "a calculated one from the Alexandria database"}, "values": {"filled_shells": {"Ge 4s": {"electrons_per_atom": 1.9, "centre_eV": -5.9, "lower_mark_eV": -10.0, "upper_mark_eV": -0.2}, "Ge 4p": {"electrons_per_atom": 1.8, "centre_eV": null, "lower_mark_eV": null, "upper_mark_eV": -1.2}, "S 3p": {"electrons_per_atom": 5.3, "centre_eV": -1.6, "lower_mark_eV": -3.0, "upper_mark_eV": -0.7}}, "shares_within_0.3_eV_of_the_valence_band_top_percent": {"S 3p": 61, "Ge 4s": 20, "Sr 4d": 11, "Ge 4p": 6, "the rest": 3}, "shares_within_0.3_eV_of_the_conduction_band_bottom_percent": {"Sr 4d": 92, "S 3p": 2, "Ge 4p": 1, "the rest": 5}, "shares_of_the_highest_filled_state_percent": {"S 3p": 51, "Ge 4s": 27, "Sr 4d": 12, "Ge 4p": 8, "the rest": 2}, "shares_of_the_lowest_empty_state_percent": {"Sr 4d": 94, "S 3p": 1, "the rest": 5}}, "ground_state": {"method": "r²SCAN+rVV10", "program": "our DFT code", "energy_above_hull_meV_per_atom": 69, "magnetic_order": "none"}, "notes_on_the_results": {"notes": ["Part of Ge 4p lies far down, among the s bands, which pull its lower mark down to −11.2 eV, and can pull its centre too, which comes out at −3.38 eV, so neither is given as a value."]}, "run_times": {"this_property": ["Our DFT code, r²SCAN+rVV10 single point with density of states, 2 runs (10 atoms, 5×5×5 k-mesh, 11×11×11 k-mesh for the density of states): 34 to 39 s each on 16 vCPUs (AMD EPYC).", "Of these, the runs added for the analysis of the shells (methods run: r²SCAN+rVV10) used 9.1 vCPU-minutes.", "Of these, the runs added for the analysis of the band edges (methods run: r²SCAN+rVV10) used 10 vCPU-minutes.", "A calculation may also rest on runs that weren't added for it."]}}